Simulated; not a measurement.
{"formula": "InNb3S6", "space_group": "P6_3/mcm", "property": "surface energy and work function", "of": {"face": "(0 0 0 1)", "termination": "half a plane of In, with 3 S at 1.84 Å beneath it as cut"}, "method": {"name": "r²SCAN on a slab", "program": "dft", "known_error": "In our r²SCAN tests, work functions were 0.2 eV too low on average and up to 0.7 (37 faces of 16 crystals), and five elements' mean surface energies within 21% of measurement; compounds' are untested."}, "notes": ["The surface stress is rough: in our test on one face of a metal, it went from 0.8 to 1.9 N/m with the mesh and the thickness.", "The cut leaves half of one plane on each side, and a face that ends in a whole plane can have very different values.", "The cut breaks 10.2 In–S (2.68 Å) bonds per nm², for the two new faces together.", "The slab is bare and stoichiometric. A learned potential (PET-OMat) chose its cut and starting positions, from which r²SCAN relaxed it. A reconstruction may have been missed, and no other thickness was tried."], "caution": "Some of these results are doubtful; see the notes after them.", "structure": {"cell": {"a": 5.824, "c": 13.608}, "sites": [["In", "2b", 0, 0, 0], ["Nb", "2a", 0, 0, 0.25], ["Nb", "4c", "1/3", "2/3", 0.25], ["S", "12k", 0.3343, 0, 0.1354]], "relaxed_in": "r²SCAN", "starting_structure": "a guess, made by putting other elements into another crystal's structure, and relaxing or resizing it with learned potentials", "slab": {"atoms": 40, "thickness_A": 13.6, "surface_cell": {"a": 5.82, "b": 10.09, "gamma": 90.0}}}, "values": {"surface_energy_J_per_m2": 0.091, "work_function_eV": 4.7, "tensile_surface_stress_averaged_over_directions_N_per_m": -0.7, "outer_atoms_move_out_from_slab_middle_A": {"In": 0.02}}, "ground_state": {"method": "r²SCAN", "program": "dft", "energy_above_hull_meV_per_atom": 10, "magnetic_order": "none"}, "notes_on_the_results": {"notes": ["The surface energy is so low that long-range dispersion forces, which r²SCAN lacks, may add much to it.", "The atoms of so soft a crystal can stay where the learned potential left them, with forces under the limit, so the outer atoms' moves are unsure."]}, "run_times": {"this_property": ["The learned potential PET-OMat, first guess at the structure, which DFT may not use (20 atoms): 11 s on 4 vCPUs (AMD EPYC).", "The learned potential PET-OMat, screening and relaxations of candidate slabs, 2 runs: 4.3 min (at most 200 atoms, 3 faces) and 4.9 min (at most 112 atoms, 11 faces) on 16 vCPUs.", "r²SCAN relaxation in a fixed cell (40 atoms, 28 k-points, cell with vacuum, 6 steps): 82 s on 16 vCPUs (Intel Xeon).", "r²SCAN single point, 2 runs (40 atoms): 87 s (60 k-points, cell with vacuum) and 2.5 min (300 k-points) on 16 vCPUs (Intel Xeon).", "Together these used 3.9 vCPU-hours."]}}